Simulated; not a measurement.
{"formula": "Sc3NSe", "space_group": "Cmcm", "property": "Bader charges", "method": {"name": "r²SCAN, with Bader's analysis of the density", "program": "our DFT code", "known_error": "In our tests on over 100 crystals, our DFT code's and VASP's mean charges of an element differed by 0.01 e in the median, and by about 0.3 e at most, in perchlorates, where our DFT code's match a calculation with all the electrons."}, "notes": ["A Bader charge is not an oxidation state: in a salt it's usually smaller, and in an alloy it also counts how the atoms share the space.", "Our own script averages the atoms' charges, and gives any maximum of the density on a bond between two like atoms of a non-metal or metalloid to those atoms.", "Electrons between the atoms, as in an electride, count as an atom's unless the density has a maximum there."], "values": {"mean_charges_e": {"Sc": 1.38, "N": -2.08, "Se": -1.77}, "mean_basin_volumes_Å3": {"Sc": 12.1, "N": 15.2, "Se": 28.2}, "electrons_outside_the_atoms_per_formula_unit": 0.28}, "structure": {"cell": {"a": 3.464, "b": 11.093, "c": 8.496}, "sites": [["Sc", "4c", 0, 0.0554, 0.25], ["Sc", "8f", 0, 0.3754, 0.0489], ["N", "4a", 0, 0, 0], ["Se", "4c", 0, 0.7485, 0.25]], "relaxed_in": "r²SCAN", "starting_structure": "a calculated one from the Alexandria database"}, "ground_state": {"method": "r²SCAN", "program": "our DFT code", "energy_above_hull_meV_per_atom": 63, "magnetic_order": "none"}, "notes_on_the_results": {"notes": ["The density has maxima away from the nuclei, whose 0.28 electrons per formula unit belong to no atom.", "The basins leave out 2% of the cell, where the density is under 0.001 electrons per bohr³ or belongs to no atom."]}, "run_times": {"this_property": ["Our DFT code, r²SCAN single point with Bader charges (10 atoms, 576 k-points): 35 s on 4 vCPUs (AMD EPYC)."]}}